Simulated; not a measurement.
{"title": "Selective deposition: binding and first reactions of MoF₆ [molybdenum hexafluoride] on bare TiN(100)", "notation": "A star marks what is bound to the surface.", "series": [{"series": "Selective deposition: MoF₆ [molybdenum hexafluoride] on each surface", "what_changes": "the surface"}, {"series": "Selective deposition: each precursor on bare TiN(100)", "what_changes": "the precursor"}], "method": {"slab": "The slab was cut from the bulk crystal, with 4 atomic layers. The lowest 2 are held at the bulk's places. For this record DFT relaxed all but the 52 held atoms of the slab's 104 (Ti₅₂N₅₂), in a periodic cell of 10.77 by 10.77 Å at 90° (1.16 nm²) that is 25 Å high.", "dft": "Plane-wave PAW DFT, with a cutoff of 570 eV (around which the plane waves fade out), a 3×3 mesh of k-points centred on Γ, Gaussian smearing of 0.2 eV and a dipole correction. Each gas is one molecule in a box, at the same cutoff. Structures were converged on r²SCAN+rVV10's own forces, to 0.03 eV/Å unless a doubt says otherwise, by our optimiser, in which a learned potential only chooses the next point. Each energy is then a single point with a search for lower electronic states, magnetic ones included. The values in optB88-vdW, rev-vdW-DF2 and RPBE are such single points on r²SCAN+rVV10's structures, and not those methods' own minima or saddles. RPBE has no dispersion term, so can put a state that dispersion binds, as it does a large adsorbed molecule, far too high.", "search_for_poses": "Poses of the whole molecule were proposed by the learned potential PET-MAD-S 1.6.0 and another learned potential, from 240 starts and by brief heating. DFT relaxed 4 of the lowest. The bound state is the lowest that stayed whole, of those and of the reactions' own starts, and a lower one may exist.", "search_for_reactions": "The sorts of reaction were chosen by rule, from the molecule's groups and the face's sites. Each was searched with the potential PET-MAD (PET-MAD-S 1.6, learned from r²SCAN without spin), with D3(BJ) added, from many docked starts at a few sites of each kind and from the lowest poses, by climbing from half-made bonds and by driving them. DFT followed the likeliest paths of the likeliest sorts, going by their tops and by how firmly their products are held. A product is its own path's, and a lower one may lie at another site. A saddle has a negative curvature in DFT, and was followed down on both sides. No barrier was searched for between the gas, the bound state and a path's own start. A lower path, or another reaction altogether, may exist.", "warnings": "The optimiser's points go through the program's interface for dynamics, which can warn of a trajectory's energy whenever the search jumps to an unrelated structure. A real change of electronic state at a given structure shows against its single point, and is then listed as a doubt.", "states": "All of these are r²SCAN+rVV10's, unless a key names another method. An atom's number is its place in the cell, and a bonded neighbour is any atom within about 1.3 times the sum of the covalent radii, which at a saddle can be a mere contact. Energies count from the surface before the step, with any arriving gas far away. An imaginary wavenumber is from DFT's curvature along a direction that the optimiser's model gave, so its size is a lower limit. Atoms' moments are Hirshfeld's. Where a molecule has no bound empty level, its LUMO is a state of its box. A d band's centre is taken from 10 eV below the Fermi level to 5 eV above. The dipole is the whole cell's, and is positive where its positive end is on top. Lists of vibrations hold the other atoms still, and so can give a smaller imaginary one. Positions are those of the molecule and the atoms that hold it, with the vacuum along +z."}, "known_errors": ["This method's transition states missed our check against measurements: r²SCAN+rVV10 put 18 of 19, mostly of small molecules on silicon and metals, lower against the gas than experiments do, and was off by 0.38 eV on average (76% of their mean size, or 3.7 decades in a rate at 250 °C), and rev-vdW-DF2 by 0.30 eV (59%). A second check judged r²SCAN+rVV10's mean errors by pass marks that we fixed beforehand. Its measurements are mostly of small molecules, and its desorptions mostly of weakly bound ones, near 200 K. The 55 free-energy barriers to desorption from metals were 22% off, mostly too high, which passes, but is no better than guessing one value for all (rev-vdW-DF2 was 30% off, mostly too low, and misses). Without Au and Ag r²SCAN+rVV10's error is 32%, which would miss. The 31 on bare oxides and graphite were 18% off, which passes (rev-vdW-DF2 was 29% off, and misses). The 20 prefactors of desorption were 1.5 decades off, mostly too high, which only just passes, but is no better than guessing one value for all. The 16 free-energy barriers to a first reaction on metals were 26% off, mostly too low, which misses (rev-vdW-DF2 was 26% off, mostly too low, and misses). The 14 free-energy barriers to a layer's decomposition on metals were 51% off, mostly too high, which misses, and is no better than guessing one value for all (rev-vdW-DF2 was 50% off, and misses). The worst was four times too high, in a perfect layer that left its fragments no free site, and 3 more layers gave no value. The 10 chances that a precursor reacts at a collision were 4.2 decades off, too high in 8, which misses, and is no better than guessing one value for all (rev-vdW-DF2 was 4.0 decades off, too high in 8, and misses). About half of those references are our estimates from the dose that saturates a face, whereas the calculation is for its best site. The 12 chances that H₂ or CH₄ reacts at a collision with a metal were 1.6 decades off, too high in 12, which passes (rev-vdW-DF2 was 1.0 decades off, too high in 10, and passes). The 43 full layers' densities were 27% off, which misses. On metals the outcome was right for 42 of 43 molecules that react on heating, and 18 of 27 that leave whole, which misses. Another 5 of its slowest cases hadn't ended. No rate was checked for a precursor of Mo, Ru or Hf, on a native oxide, or for any precursor on a layer.", "In r²SCAN+rVV10, 39 bound states moved by 0.02 eV on average (1% of the binding), and by 0.2 eV at most. The tops of 34 fastest reactions moved by 0.11 eV (11% of the barrier): four were lower by 0.1 to 0.5 eV, and three were higher, the worst by 0.8 and 1.2 eV. Once a slower reaction's top fell by 0.5 eV, which made it the fastest. Both searches share their potentials and their rules for sites, so they can miss the same path.", "Outside the rates, energies are electronic ones, extrapolated to no smearing, with no zero-point, thermal or entropy terms and no spin–orbit coupling. They hold for this slab and coverage, and the slab's size wasn't varied for this case.", "The face is one ideal slab, without steps, defects or impurities other than any that its description names, and it carries one such molecule in each cell.", "These are calculated steps on ideal slabs, and no forecast of whether or where a film grows, even where the methods agree. A rule that we built on such steps called 22 of 50 published cases of selective deposition rightly (44%), where always saying “no selectivity” gets 25."], "binding": {"value": {"quantity": "adsorption energy, which is negative where it binds. With its sign turned it's the barrier to desorption, if none lies in the way of adsorption", "eV": {"r²SCAN+rVV10": -5.4, "optB88-vdW": -4.42, "rev-vdW-DF2": -4.06, "RPBE": -2.84}, "agreement": "The slab's 3 methods with dispersion agree on the sign, and span 1.34 eV, or 25% of r²SCAN+rVV10's value. RPBE, without dispersion, has the same sign as r²SCAN+rVV10."}, "held_by": "4 bonds between its F and the face's Ti and 1 bond between its Mo and the face's N", "shortest_distances_Å": {"its F to the face's Ti": 1.97, "its Mo to the face's N": 2.38}, "its_most_stretched_bond": "Mo–F, by 14%", "states": {"the surface alone": {"bonded_neighbours_Å": {"Ti80": "N67 2.00, N92 2.12, N102 2.12, N93 2.12, N94 2.12", "Ti85": "N72 2.00, N97 2.12, N98 2.12, N93 2.12, N99 2.12"}, "bader_charges_e": {"Ti80": 1.84, "Ti85": 1.84}, "work_function_eV": 2.79, "d_band_centres_from_the_fermi_level_eV": {"Ti80": 0.6, "Ti85": 0.6}, "dipole_e_Å": -0.14}, "the free molecule": {"bonded_neighbours_Å": {"Mo105": "F110 1.83, F111 1.83, F107 1.83, F109 1.83, F108 1.83, F106 1.83", "F108": "Mo105 1.83", "F111": "Mo105 1.83"}, "bader_charges_e": {"Mo105": 3.25, "F108": -0.54, "F111": -0.54}, "homo_lumo_gap_eV": {"r²SCAN+rVV10": 4.87}}, "the bound molecule": {"bonded_neighbours_Å": {"Ti80": "F111 1.97, N102 2.07, N67 2.10, N94 2.13, N92 2.14, N93 2.17", "Ti85": "F108 1.97, N98 2.07, N72 2.10, N97 2.12, N99 2.14, N93 2.17", "Mo105": "F107 1.88, F109 1.88, F108 2.09, F106 2.09, F111 2.09, F110 2.09, N93 2.38", "F108": "Ti85 1.97, Mo105 2.09", "F111": "Ti80 1.97, Mo105 2.09"}, "bader_charges_e": {"Ti80": 1.99, "Ti85": 1.99, "Mo105": 2.46, "F108": -0.72, "F111": -0.72, "sum over the atoms from the gas": -1.62}, "moments_muB": {"cell": 1.99, "Ti80": 0.01, "Ti85": 0.01, "Mo105": 1.59, "F108": 0.04, "F111": 0.04}, "work_function_eV": 5.21, "dipole_e_Å": -1.72}}, "vibrations": {"method": "r²SCAN+rVV10, harmonic, with imaginary wavenumbers written as negative", "moving_atoms": "F6MoN", "zero_point_energy_less_the_reactants_eV": 0.0, "wavenumbers_per_cm": [660, 597, 494, 489, 478, 455, 428, 426, 421, 388, 358, 353, 337, 334, 235, 223, 202, 202, 154, 122, 117, 95, 91, 71]}, "positions_Å": "N67 10.78 10.77 10.26; N72 14.91 11.60 10.26; Ti80 10.71 10.76 12.37; Ti84 13.26 9.06 12.37; Ti85 14.97 11.61 12.37; Ti86 12.43 13.31 12.37; N92 11.17 8.67 12.31; N93 12.84 11.18 12.46; N94 10.34 12.85 12.33; N97 15.34 9.52 12.33; N98 17.00 12.02 12.37; N99 14.52 13.70 12.31; N102 8.68 10.35 12.37; Mo105 12.84 11.18 14.84; F106 13.16 9.19 14.33; F107 11.84 11.85 16.29; F108 14.81 11.66 14.33; F109 13.84 10.52 16.29; F110 12.52 13.18 14.33; F111 10.87 10.71 14.33"}, "reactions": [{"sort": "scission of its Mo–F bond", "equation": "MoF₆ → MoF₅* + F*", "reacting_bonds": {"where_the_path's_search_began": "with only the ligand brought to a Ti atom bonded to five N", "bonds_to_break": ["Mo105–F107"], "pairs_that_the_search_drew_together": ["F107–Ti81"]}, "outcome": "One saddle was found on the path.", "doubts": ["Some of these results are doubtful; see the notes after them."], "values": [{"quantity": "barrier, from the bound molecule to the highest saddle", "eV": {"optB88-vdW": 0.46, "rev-vdW-DF2": 0.44, "RPBE": 0.7}}, {"quantity": "energy of the highest saddle, from the reactants apart", "eV": {"optB88-vdW": -3.96, "rev-vdW-DF2": -3.62, "RPBE": -2.13}}, {"quantity": "reaction energy with all the products on the surface, from the reactants apart", "eV": {"r²SCAN+rVV10": -7.09, "optB88-vdW": -6.13, "rev-vdW-DF2": -5.76, "RPBE": -4.51}, "agreement": "The slab's 3 methods with dispersion agree on the sign, and span 1.33 eV, or 19% of r²SCAN+rVV10's value. RPBE, without dispersion, has the same sign as r²SCAN+rVV10."}], "states": [{"state": "the path's start", "is": "a minimum", "energy_eV": -4.82, "lengths_Å": {"Mo105–F107": 2.03, "F107–Ti81": 2.16}, "bonded_neighbours_Å": {"Ti81": "N103 2.14, N102 2.15, N94 2.18, N98 2.19, N68 2.39, F108 2.15, F107 2.16", "Mo105": "F109 1.90, F107 2.03, F108 2.03, F111 2.04, F110 2.04, F106 2.10, N102 2.14", "F107": "Mo105 2.03, Ti81 2.16"}, "bader_charges_e": {"Ti81": 1.89, "Mo105": 2.27, "F107": -0.68, "sum over the atoms from the gas": -1.82}, "moments_muB": {"cell": 0.08, "Ti81": -0.06, "Mo105": 0.26, "F107": 0.0}, "work_function_eV": 5.03, "dipole_e_Å": -1.6, "other_bonds_since_the_reactants": "Ti79–F106, Ti80–F110, Ti81–F108, Ti89–F111 and N102–Mo105 formed"}, {"state": "the saddle", "is": "a saddle", "lengths_Å": {"Mo105–F107": 2.56, "F107–Ti81": 1.97}, "imaginary_wavenumber_per_cm": 210, "bonded_neighbours_Å": {"Ti81": "F107 1.97, F108 2.21, N103 2.15, N102 2.17, N94 2.19, N98 2.22, N68 2.45", "Mo105": "F109 1.89, F108 1.97, F110 2.02, F111 2.03, F106 2.07, N102 2.15", "F107": "Ti81 1.97"}, "bader_charges_e": {"Ti81": 1.92, "Mo105": 2.2, "F107": -0.72, "sum over the atoms from the gas": -1.91}, "moments_muB": {"cell": 0.13, "Ti81": -0.07, "Mo105": 0.33, "F107": 0.0}, "work_function_eV": 4.97, "dipole_e_Å": -1.57, "other_bonds_since_the_reactants": "Ti79–F106, Ti80–F110, Ti81–F108, Ti89–F111 and N102–Mo105 formed, and N68–Ti81 parted"}, {"state": "the path's end", "is": "a minimum", "energy_eV": -7.09, "lengths_Å": {"Mo105–F107": 4.79, "F107–Ti81": 3.59}, "bonded_neighbours_Å": {"Ti81": "F108 2.01, N103 2.06, N68 2.11, N98 2.13, N94 2.13, N102 2.19", "Mo105": "F109 1.88, F108 2.05, F110 2.06, F111 2.06, F106 2.06, N102 2.11", "F107": "Ti90 1.79"}, "bader_charges_e": {"Ti81": 1.96, "Mo105": 2.18, "F107": -0.65, "sum over the atoms from the gas": -2.02}, "moments_muB": {"cell": 1.53, "Ti81": -0.05, "Mo105": 1.86, "F107": 0.0}, "work_function_eV": 5.11, "dipole_e_Å": -1.66, "other_bonds_since_the_reactants": "Ti79–F106, Ti80–F110, Ti81–F108, Ti89–F111, Ti90–F107 and N102–Mo105 formed"}], "vibrations_at_its_top": {"method": "r²SCAN+rVV10, harmonic, with imaginary wavenumbers written as negative", "moving_atoms": "F6MoNTi", "zero_point_energy_less_the_reactants_eV": -0.0, "wavenumbers_per_cm": [647, 600, 529, 526, 493, 475, 453, 439, 422, 378, 374, 337, 324, 313, 300, 267, 238, 235, 202, 199, 160, 147, 132, 116, 87, 63, -199]}, "positions_Å": {"the saddle": "N68 8.29 1.66 10.28; Ti79 9.12 -2.56 12.37; Ti80 10.78 0.02 12.39; Ti81 8.27 1.70 12.74; Ti89 6.58 -0.82 12.36; N94 10.38 2.09 12.27; N98 6.17 1.22 12.22; N102 8.69 -0.39 12.34; N103 7.88 3.77 12.34; Mo105 8.73 -0.07 14.47; F106 9.02 -2.11 14.34; F107 7.14 1.94 14.33; F108 9.40 1.77 14.63; F109 8.53 0.02 16.35; F110 10.74 -0.28 14.41; F111 6.82 -0.75 14.39", "the path's end": "N68 8.29 1.66 10.26; Ti79 9.12 -2.55 12.38; Ti80 10.84 0.01 12.37; Ti81 8.27 1.73 12.37; Ti89 6.57 -0.85 12.38; Ti90 5.78 3.32 12.57; N94 10.37 2.09 12.33; N98 6.20 1.25 12.31; N102 8.70 -0.42 12.36; N103 7.87 3.75 12.34; Mo105 8.70 -0.42 14.47; F106 9.10 -2.44 14.39; F107 5.75 3.35 14.35; F108 8.32 1.59 14.38; F109 8.71 -0.43 16.36; F110 10.72 -0.02 14.39; F111 6.68 -0.82 14.39"}, "notes_on_the_results": {"doubts": ["A lower electronic state turned up at the path's end, and was relaxed there. The path itself was followed in a higher one.", "The single point of the path's start has a force of 0.14 eV/Å, where the run that made its structure had 0.02. That run had no spin, and the single point has moments.", "The single point of the saddle has a force of 0.23 eV/Å, where the run that made its structure had 0.01. That run had no spin, and the single point has moments."]}}], "rates": {"about": "Rates are by transition-state theory, from each named method's energies on r²SCAN+rVV10's structures, with a value for each temperature. The spread is the range of the methods' logarithms. rev-vdW-DF2 and optB88-vdW are close kin, so their agreement shows little. Gases are ideal, with their translation, rigid rotation, symmetry number and spin. Calculated vibrations are r²SCAN+rVV10's harmonic ones, of the whole molecule and of the surface's light atoms that it engages. A small imaginary one counts as real, and any under 50 cm⁻¹ is raised to that. Every site is taken to cover 0.2 nm², to match the calculated one, to ignore its neighbours and to trap each molecule that strikes it while it's empty. Desorption follows from that by detailed balance. “At once” marks a constant over kT/h, about 10¹³ s⁻¹, where this theory fails and no spread is given. A reaction's rate is how fast an unreacted site is converted for good, if that were its only reaction. A product can fall back until its by-product leaves, or until a further step uses it up, which is assumed to take a second. Only the time that a site spends unreacted is counted, so a rate can exceed that step's. The rate includes the wait for a molecule, so it can't exceed the collisions, and methods that all reach that limit may still differ on the barrier. Tunnelling, other conformers and a weakly bound molecule's free gliding are left out, so the spread isn't the whole error. These are single steps on an ideal face, and not rates of growth.", "celsius": [150, 250, 350, 450], "gas_pressure_Pa": 10, "log10_collisions_with_a_site_per_second": [4.2, 4.2, 4.2, 4.1], "the_whole_molecule": {"vibrations": "calculated", "entropy_of_adsorption_J_per_mol_K_at_250_C_and_1_bar": -182, "desorption": {"log10_prefactor_per_second_at_250_C": 17.5, "arrhenius_activation_energy_eV_at_250_C": {"r²SCAN+rVV10": 5.31, "rev-vdW-DF2": 3.97, "optB88-vdW": 4.33}, "log10_rate_constant_per_second": {"r²SCAN+rVV10": [-45.8, -33.7, -25.5, -19.6], "rev-vdW-DF2": [-29.9, -20.8, -14.7, -10.3], "optB88-vdW": [-34.1, -24.2, -17.6, -12.8], "spread": [15.9, 12.9, 10.8, 9.3]}}, "log10_share_of_sites_taken_if_it_did_not_react": {"r²SCAN+rVV10": [0.0, 0.0, 0.0, 0.0], "rev-vdW-DF2": [0.0, 0.0, 0.0, 0.0], "optB88-vdW": [0.0, 0.0, 0.0, 0.0], "spread": [0.0, 0.0, 0.0, 0.0]}}, "reactions": [{"equation": "MoF₆ → MoF₅* + F*", "vibrations": "calculated", "over_its_transition_state_from_the_bound_molecule": {"log10_prefactor_per_second_at_250_C": 12.6, "arrhenius_activation_energy_eV_at_250_C": {"rev-vdW-DF2": 0.44, "optB88-vdW": 0.46}, "log10_rate_constant_per_second": {"rev-vdW-DF2": [7.4, 8.4, 9.1, 9.6], "optB88-vdW": [7.2, 8.9, 9.4]}}, "log10_reverse_rate_constant_per_second": {"rev-vdW-DF2": [-13.2, -8.3, -5.0], "optB88-vdW": [-13.6, -8.7, -2.9]}, "log10_chance_that_a_colliding_molecule_reacts_before_it_leaves": {"r²SCAN+rVV10": [0.0, 0.0, 0.0, 0.0], "rev-vdW-DF2": [0.0, 0.0, 0.0, 0.0], "optB88-vdW": [0.0, 0.0, 0.0, 0.0], "spread": [0.0, 0.0, 0.0, 0.0]}, "log10_rate_per_site_per_second": {"r²SCAN+rVV10": [4.1, 4.2, 4.1], "rev-vdW-DF2": [4.2, 4.2, 4.2, 4.1], "optB88-vdW": [4.2, 4.2, 4.2, 4.1]}}]}, "run_times": ["placing of the adsorbate's starts, by geometry alone: 2 s on 4 vCPUs (AMD EPYC).", "relaxations with a learned potential, and not DFT, 2 runs (111 atoms): 1 to 56 s each on one shared H100.", "anneals by molecular dynamics, and relaxations with a learned potential, and not DFT, 2 runs (111 atoms): 36 to 57 s each on one shared H100.", "search for poses with the learned potential PET-MAD-S 1.6.0 and D3 (111 atoms): 822 s on 16 vCPUs (AMD EPYC).", "r²SCAN+rVV10 relaxation, with the learned potential PET-MAD choosing the steps, 6 runs (104 to 111 atoms): 157 to 1,190 s each on 16 vCPUs (AMD EPYC).", "r²SCAN+rVV10 single point, with a search for lower electronic states, 6 runs (104 to 111 atoms): 654 to 1,641 s each on 16 vCPUs (AMD EPYC).", "r²SCAN+rVV10 relaxation of a molecule in the DFT code, with the learned potential PET-MAD choosing the steps (7 atoms): 32 s on 8 vCPUs (AMD EPYC).", "r²SCAN+rVV10 single point of a molecule in the DFT code, with a search for lower electronic states (7 atoms): 32 s on 8 vCPUs (AMD EPYC).", "search for the step's paths with the learned potential PET-MAD and D3(BJ) (111 atoms): 3,199 s on 16 vCPUs (AMD EPYC).", "r²SCAN+rVV10 search for saddles and their ends in the DFT code, with the learned potential PET-MAD choosing the steps (111 atoms): 5,136 s on 16 vCPUs (AMD EPYC).", "r²SCAN+rVV10 relaxation, with the learned potential PET-MAD choosing the steps, 2 runs (111 atoms): 572 to 1,157 s each on 32 vCPUs (AMD EPYC, Intel Xeon).", "r²SCAN+rVV10 single point, with a search for lower electronic states, 2 runs (111 atoms): 319 to 641 s each on 32 vCPUs (AMD EPYC).", "rev-vdW-DF2 single point of a molecule in the DFT code, with a search for lower electronic states (7 atoms): 16 s on 8 vCPUs (AMD EPYC).", "optB88-vdW single point of a molecule in the DFT code, with a search for lower electronic states (7 atoms): 19 s on 8 vCPUs (AMD EPYC).", "RPBE single point of a molecule in the DFT code, with a search for lower electronic states (7 atoms): 15 s on 8 vCPUs (AMD EPYC).", "rev-vdW-DF2 single point, with a search for lower electronic states (104 atoms): 333 s on 16 vCPUs (AMD EPYC).", "optB88-vdW single point, with a search for lower electronic states (104 atoms): 364 s on 16 vCPUs (AMD EPYC).", "RPBE single point, with a search for lower electronic states (104 atoms): 372 s on 16 vCPUs (AMD EPYC).", "rev-vdW-DF2 single points on 3 structures in the DFT code, with a search for lower electronic states (111 atoms): 633 s on 32 vCPUs (AMD EPYC).", "optB88-vdW single points on 3 structures in the DFT code, with a search for lower electronic states (111 atoms): 612 s on 32 vCPUs (AMD EPYC).", "RPBE single points on 3 structures in the DFT code, with a search for lower electronic states (111 atoms): 666 s on 32 vCPUs (AMD EPYC).", "r²SCAN+rVV10 force constants by finite differences in the DFT code, 6 runs (104 to 111 atoms): 274 to 2,410 s each on 16 vCPUs (AMD EPYC, Intel Xeon).", "r²SCAN+rVV10 force constants by finite differences in the DFT code (7 atoms): 161 s on 8 vCPUs (AMD EPYC).", "rev-vdW-DF2 single point, with a search for lower electronic states, 2 runs (111 atoms): 236 to 544 s each on 32 vCPUs (AMD EPYC, Intel Xeon).", "optB88-vdW single point, with a search for lower electronic states, 2 runs (111 atoms): 220 to 224 s each on 32 vCPUs (AMD EPYC).", "RPBE single point, with a search for lower electronic states, 2 runs (111 atoms): 214 to 385 s each on 32 vCPUs (AMD EPYC).", "r²SCAN+rVV10 force constants by finite differences in the DFT code, 2 runs (111 atoms): 2,676 to 4,799 s each on 32 vCPUs (AMD EPYC, Intel Xeon)."]}